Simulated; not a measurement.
{"formula": "HfVSi2O7", "space_group": "C2", "property": "piezoelectric response", "method": {"name": "r²SCAN+U (U = 1 eV on V), from the Berry phases and stresses of strained cells, the Born charges and the vibrations at Γ, at 0 K, with those charges from Berry phases, and with the electronic permittivity in HSE06, in its magnetic order", "program": "dft", "known_error": "In our tests of r²SCAN on three crystals like wurtzite, d₃₃ was 2 to 20% from the measured one, and a soft crystal's coefficients, or those whose electrons' and atoms' parts largely cancel, can be much further off; none of those tests was on a magnet."}, "notes": ["Perturbation theory here doesn't take r²SCAN with spin, so the electronic permittivity, on which k² and g rest in part, is HSE06's. In our tests HSE06's electronic permittivity was 5% below the measured one in MnO, and 7 to 25% below PBEsol+U's in four oxides.", "The coefficients are the independent ones of one domain, in Voigt's notation, with x along a and y in the plane of a and b. e is for a held strain, and d for a free crystal. Both change sign in the inverted crystal.", "The values leave out spin–orbit coupling.", "The remaining notes are on the crystal's structure and ground state.", "In our tests on oxides, the gap in r²SCAN with a U missed measured ones by 0.5 eV on average, and was about as often too wide as too narrow.", "r²SCAN+U can choose the wrong magnetic order, or give one to a crystal that really has none."], "values": {"largest_longitudinal_e_C_per_m2": 0.32, "largest_longitudinal_d_pC_per_N": 1.5, "largest_shear_d_pC_per_N": 2.5, "size_of_hydrostatic_d_pC_per_N": 1.2, "largest_longitudinal_g_mV_m_per_N": 19.5, "largest_thickness_coupling_k2_percent": 0.6, "largest_shear_thickness_coupling_k2_percent": 0.7, "largest_clamped_film_e31f_C_per_m2": 0.35, "largest_harvesting_figure_GPa": 1.7, "e_C_per_m2": {"e14": -0.25, "e16": -0.04, "e21": 0.27, "e22": 0.11, "e23": 0.19, "e25": -0.15, "e34": 0.14, "e36": -0.02}, "d_pC_per_N": {"d14": -2.4, "d16": 0.2, "d21": 0.6, "d22": 0.2, "d23": 0.4, "d25": -1.6, "d34": 1.4, "d36": -0.7}, "elastic_constants_GPa": {"C11": 288, "C12": 97.3, "C13": 119, "C22": 228, "C23": 143, "C33": 254, "C44": 105, "C55": 99.6, "C66": 70.9, "C15": -13.5, "C25": 37.7, "C35": 17.3, "C46": 19.9}}, "structure": {"cell": {"a": 6.549, "b": 8.505, "c": 4.71, "beta": 102.14}, "sites": [["Hf", "2a", 0, 0, 0], ["V", "2a", 0, 0.3754, 0], ["Si", "4c", 0.2219, 0.6847, 0.4091], ["O", "2b", 0, 0.6733, 0.5], ["O", "4c", 0.1119, 0.1847, 0.2809], ["O", "4c", 0.2226, 0.8441, 0.2149], ["O", "4c", 0.2504, 0.0303, 0.7838]], "relaxed_in": "r²SCAN+U (U = 1 eV on V)", "starting_structure": "a calculated one from the Open Quantum Materials Database"}, "ground_state": {"method": "r²SCAN+U", "program": "dft", "energy_above_hull_meV_per_atom": 48, "magnetic_order": "antiferromagnetic"}, "notes_on_the_results": {"notes": ["The longitudinal e is largest in size along (x, y, z) = (−0.46, 0.62, 0.63), at +0.32 C/m². Of that, −0.05 comes from the electrons with the atoms held, and +0.37 from the atoms' shifts, to which the vibration at 229 cm⁻¹ (36% O, 26% V, 21% Si and 16% Hf, by kinetic energy) gives +0.23.", "A plate's most nearly longitudinal thickness vibration has a coupling k² of up to 0.6%, with the plate's normal along (x, y, z) = (−0.47, 0.67, 0.57). Along it, the static permittivity with the cell held is 8.5, and the stiffness against stretching is 246 GPa. A shear thickness vibration's k² is up to 0.7%, with the normal along (x, y, z) = (−0.54, 0.00, 0.84). Its motion is along (x, y, z) = (0.00, 1.00, 0.00), with an e of 0.21 C/m² in size and a stiffness at zero field of 77.4 GPa. The static permittivity along that normal is 8.5.", "In a film that its substrate holds in the plane, the transverse coefficient e₃₁,f, which is the charge on its faces for a stretch in the plane, is up to 0.35 C/m² in size, with the film's normal along b. With that normal, e₃₁,f is +0.35 C/m² for a stretch along (x, y, z) = (0.81, 0.00, −0.59), against 0.00 for one across that. Of the +0.35, +0.03 comes from the electrons with the atoms held, and +0.32 from the atoms' shifts, to which the vibration at 140 cm⁻¹ (84% O, by kinetic energy) gives +0.38. The harvesting figure e₃₁,f²/ε is up to 1.7 GPa, with the normal along b, where the film's relative permittivity is 8.1.", "In size, the largest longitudinal d is 1.5 pC/N, along (x, y, z) = (−0.50, 0.59, 0.63). The largest voltage coefficient g of a plate with electrodes on its faces, which is d over the free crystal's permittivity, both along its normal, is 19.5 mV m/N, along (x, y, z) = (−0.46, 0.60, 0.65). The largest shear coefficient of any cut is 2.5 pC/N in size, with the field along (x, y, z) = (−0.98, 0.00, 0.20), and the shear in the plane normal to the field. The hydrostatic coefficient, which is the polarisation that an equal pressure on all sides gives, is 1.2 pC/N in size. For a field along the polar axis, in whichever sense gives the larger result, the least of the three principal strain coefficients is −0.3 pC/N. That is no further from zero than its error of 0.8 pC/N, so its sign isn't settled.", "For comparison, the crystal was relaxed again and calculated wholly in PBEsol, with a U of 2.4 eV on V. Its volume there is 0.3% smaller. Its gap on the k-mesh is then 2.35 eV. That gives a largest longitudinal e of 0.37 C/m² and d of 1.8 pC/N. That relaxation, and any run in PBEsol with phonons or Berry phases, count in this record's times, but not in its values."]}, "run_times": {"this_property": ["r²SCAN+U finite-difference Γ-point phonons with their ground state (22 atoms, 60 k-points, spin-polarised): 12 min on 16 vCPUs (AMD EPYC).", "r²SCAN+U single point with Berry-phase polarisation, 43 runs (22 atoms, spin-polarised): from 17 s (4×4×4 k-mesh) to 58 s (5×5×5 k-mesh) on 16 vCPUs, summing to 26 min.", "HSE06 single point (22 atoms, 18 k-points, spin-polarised): 35 s on 16 vCPUs (AMD EPYC).", "HSE06 DFPT permittivity and Born charges with their ground state (22 atoms, 18 k-points, further k-points of its own for the field's response, spin-polarised): 6.8 min on 32 vCPUs (Intel Xeon).", "PBEsol+U single point (22 atoms, 36 k-points, spin-polarised): 25 s on 4 vCPUs (AMD EPYC).", "PBEsol+U single point (22 atoms, 144 k-points, spin-polarised): 27 s on 16 vCPUs (AMD EPYC).", "PBEsol+U relaxation (22 atoms, 36 k-points, spin-polarised, 5 steps): 18 s on 16 vCPUs (AMD EPYC).", "PBEsol+U single point with band energies, 2 runs (22 atoms, 144 k-points, spin-polarised): 21 s (bands at 15 k-points) and 42 s (bands at 107 k-points) on 16 vCPUs (AMD EPYC).", "PBEsol+U DFPT Γ-point phonons, permittivity and Born charges with their ground state (22 atoms, 60 k-points, further k-points of its own for the field's response, spin-polarised): 3.1 min on 16 vCPUs (AMD EPYC).", "PBEsol+U single point with Berry-phase polarisation, 5 runs (22 atoms, 4×4×4 k-mesh, spin-polarised): 24 to 26 s each on 4 vCPUs (AMD EPYC), summing to 2.1 min.", "PBEsol+U single point with Berry-phase polarisation, 4 runs (22 atoms, 4×4×4 k-mesh, spin-polarised): 14 to 21 s each on 16 vCPUs (AMD EPYC), summing to 68 s.", "Together these used 16 vCPU-hours."]}}